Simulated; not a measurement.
{"material": "amorphous SiO₂/largely crystalline HfO₂ with an oxide layer of 75% Cs and 25% Mg", "family": "dipole layers between amorphous silica and largely crystalline hafnia", "design": {"dopant": "Cs", "codopant": "Mg", "share": 25}, "added_cations_1e14_per_cm2": {"Cs": 5.44, "Mg": 1.81}, "method": "Learned potentials made this structure. NEP89 quenched the two films, and PET-MAD relaxed them, and then, with every mass set to 25 u, melted the middle of the stack at 5000 K, held it at 3200 K for 4.5 ps, cooled it to 1400 K in 9 ps and then to 100 K, and relaxed it. r²SCAN at 500 eV (PAW, Γ point, dipole correction) then relaxed it for up to 12 steps, towards 0.12 eV/Å. Atoms tagged 0 stayed where the potentials put them, and those tagged 2 moved as one body. The undoped stacks' and crystalline oxides' values were calculated beforehand in the DFT code, with the same PAW files. A threshold shift is the vacuum step of a blank, which is the same stack with a layer of HfO₂, less this stack's.", "check_against_measurements": "This method missed its check: for six elements, differences between mean shifts were 0.32 V off, where 0.25 was allowed and predicting no change gives 0.44. That supports a large change's direction, and not its size. The other quantities are unchecked. No measured shift was compared for Cs.", "limits": "There is no silicon channel, gate metal or fixed charge, and the layer was put at the interface by hand. The potentials have no explicit long-range electrostatics. PET-MAD's energies favour large dipoles more than r²SCAN's do, so it probably exaggerates differences between layers. The slab's free faces can set its gap. The melt's height is fixed by an assumed volume for each oxide, which the added thickness mostly repeats.", "note": "This is one small glass. Its step scatters from glass to glass by 0.6 to 1.2 V, depending on the layer, so only the mean of many is a prediction. A state's shares are as the DFT code divides it among the atoms, and another division would give other shares.", "zero_of_the_shifts": "The blank only adds HfO₂ to HfO₂, which should shift nothing, yet its vacuum step lies 0.26 ± 0.05 V from that of the stack with no layer, for an unknown cause. So the zero of these shifts is unsure by about that much, and those from the blank were mostly more negative than the measured ones.", "threshold_shift_of_all_cells_V": {"mean": -1.752, "standard_error": 0.116, "cells": 122, "mean_from_the_stack_with_no_layer": -1.481}, "r2SCAN": {"vacuum_step_hafnia_less_silica_eV": 3.873, "slab_gap_eV": 0.328, "highest_filled_state_shares": {"O": 0.96, "Si": 0.0, "Hf": 0.04, "Mg": 0.0, "Cs": 0.0}, "lowest_empty_state_shares": {"O": 0.72, "Si": 0.27, "Hf": 0.0, "Mg": 0.0, "Cs": 0.02}, "threshold_shift_V": -5.044, "largest_force_left_eV_per_angstrom": 0.301, "dopants": {"Cs": {"effective_coordination_number": 3.66, "oxygen_bond_angstrom": 2.891, "share_of_its_oxygens_on_Si": 0.0, "share_of_its_oxygens_on_Hf": 1.0}, "Mg": {"effective_coordination_number": 4.22, "oxygen_bond_angstrom": 2.029, "share_of_its_oxygens_on_Si": 0.0, "share_of_its_oxygens_on_Hf": 1.0}}, "Si_O_Si_bridges": 48, "oxygens_on_one_Si": 0, "O_O_bonds": 0}, "structure_from_the_learned_potentials": {"cell_angstrom": [10.5, 10.5, 30.0], "elements": "O O O O O Si Si O O O O O O O Si O O Si O O O Si Si Si Si O O Si O O O Si O Si O O O O O O O Si O O O Si O Si O O Si Si O O Si O Si O O Si Si O O O Si O Si O O Si O Si Hf Hf Hf Hf Hf O O O O Hf O O Hf O Hf Hf Hf O O O O Hf O Hf O O O O O O O O O O O O O O O Hf Hf O Hf O Hf O O O Hf O Hf O O O O Hf O Hf O Hf Hf Hf O O O O O O O O O Hf O Mg Cs O Cs Mg Cs O O Cs O Cs Cs", "tags": "1110111100111110000111101000101100000110110110000100000100101100011000012121212121222121221112221112222122112112122122121111221111112122122122111111111111111", "positions_angstrom": [[2.87, 8.613, 12.705], [2.359, 7.503, 10.39], [2.176, 4.595, 10.102], [6.349, 4.383, 5.82], [7.06, 8.938, 9.443], [3.103, 7.25, 11.793], [1.871, 4.493, 11.674], [4.723, 7.19, 11.612], [3.03, 7.819, 6.172], [0.044, 4.913, 8.551], [10.347, 0.285, 10.03], [8.032, 3.545, 12.143], [8.586, 9.867, 11.725], [6.082, 5.071, 11.597], [2.393, 10.059, 12.059], [4.617, 9.996, 6.341], [5.6, 1.878, 5.826], [1.66, 4.864, 8.607], [2.139, 3.711, 7.575], [2.406, 5.891, 12.379], [7.376, 7.488, 11.547], [6.53, 3.519, 11.521], [2.457, 8.807, 9.424], [7.954, 4.515, 6.084], [6.106, 6.562, 11.0], [3.749, 8.804, 8.521], [10.024, 2.492, 7.506], [2.183, 3.877, 5.954], [6.503, 2.914, 10.022], [4.959, 3.397, 7.9], [0.8, 10.181, 12.429], [9.508, 3.198, 11.542], [3.728, 3.622, 5.524], [8.817, 10.15, 6.22], [9.662, 0.844, 5.489], [1.021, 2.878, 5.358], [1.15, 9.013, 8.519], [5.394, 2.646, 12.362], [6.25, 6.512, 9.396], [2.187, 6.271, 8.012], [0.272, 4.186, 11.941], [3.91, 2.189, 11.779], [5.723, 0.973, 8.299], [9.525, 8.338, 9.924], [2.578, 10.043, 10.465], [6.803, 7.678, 8.371], [1.872, 5.429, 5.545], [10.202, 9.527, 9.003], [5.679, 7.827, 7.202], [3.38, 0.795, 12.503], [5.149, 3.364, 6.272], [10.038, 2.383, 5.878], [9.385, 9.998, 7.722], [8.171, 4.303, 7.7], [5.798, 0.552, 6.717], [4.081, 2.082, 10.164], [9.48, 3.697, 8.448], [8.848, 3.365, 5.338], [9.814, 1.736, 12.171], [4.233, 8.568, 7.007], [8.113, 8.674, 10.67], [9.309, 3.139, 9.953], [7.244, 10.468, 6.337], [8.555, 5.945, 5.568], [9.135, 7.288, 6.287], [2.794, 3.282, 12.226], [5.298, 2.333, 9.069], [8.223, 7.359, 7.646], [0.26, 7.228, 6.465], [1.817, 6.752, 6.5], [8.934, 8.699, 5.486], [9.995, 0.247, 11.603], [1.047, 1.414, 24.226], [2.394, 4.695, 17.427], [3.641, 3.164, 23.141], [2.215, 8.353, 20.49], [8.89, 6.664, 23.117], [8.921, 5.085, 18.949], [2.525, 4.913, 22.845], [8.495, 6.708, 21.054], [7.77, 4.915, 22.833], [9.452, 4.92, 16.825], [5.012, 3.168, 24.614], [7.454, 10.158, 24.651], [6.306, 1.412, 24.237], [8.562, 10.149, 21.034], [3.642, 6.666, 23.138], [9.804, 2.956, 19.309], [8.888, 10.164, 23.116], [2.198, 3.162, 24.662], [1.049, 4.126, 19.107], [3.37, 3.36, 20.939], [7.96, 8.367, 14.943], [6.307, 4.914, 24.234], [10.256, 3.164, 24.592], [1.051, 4.912, 24.227], [0.837, 4.861, 16.146], [6.049, 10.046, 20.531], [9.423, 3.014, 17.345], [5.051, 1.42, 22.655], [5.052, 8.414, 22.654], [7.455, 6.664, 24.648], [2.197, 6.664, 24.654], [0.31, 1.254, 19.173], [7.771, 8.413, 22.83], [10.298, 1.417, 22.636], [6.226, 3.38, 20.541], [8.134, 1.445, 19.113], [10.299, 8.418, 22.638], [9.573, 7.013, 17.275], [6.146, 7.769, 17.22], [6.308, 8.412, 24.232], [2.13, 4.987, 20.702], [7.455, 3.165, 24.65], [1.05, 8.415, 24.225], [5.707, 4.818, 18.227], [3.64, 10.167, 23.137], [5.011, 10.167, 24.609], [3.467, 3.104, 17.433], [2.196, 10.165, 24.658], [9.67, 6.946, 19.433], [0.864, 6.563, 20.368], [6.876, 1.47, 20.62], [3.098, 10.034, 21.039], [10.257, 6.665, 24.592], [5.011, 6.666, 24.614], [5.197, 1.484, 19.169], [7.039, 8.381, 20.802], [3.548, 8.401, 18.957], [4.909, 6.682, 18.388], [3.517, 6.209, 16.782], [4.633, 3.421, 19.289], [8.888, 3.165, 23.118], [9.485, 10.294, 19.186], [2.523, 1.416, 22.842], [10.299, 4.912, 22.64], [3.227, 6.691, 21.14], [2.526, 8.418, 22.844], [5.049, 4.919, 22.655], [0.45, 8.814, 19.373], [10.255, 10.17, 24.591], [7.77, 1.414, 22.839], [8.74, 3.176, 21.011], [8.057, 8.326, 16.859], [9.032, 10.035, 17.207], [7.464, 4.915, 20.607], [9.811, 6.73, 13.709], [8.214, 8.42, 19.119], [1.714, 8.367, 16.627], [4.363, 10.257, 19.62], [5.699, 5.677, 14.983], [8.302, 4.912, 15.336], [5.981, 6.89, 20.105], [0.904, 1.52, 16.193], [3.37, 5.26, 19.153], [6.838, 2.135, 16.646], [6.041, 9.704, 13.778]]}, "structure_after_r2SCAN": {"cell_angstrom": [10.5, 10.5, 30.0], "elements": "O O O O O Si Si O O O O O O O Si O O Si O O O Si Si Si Si O O Si O O O Si O Si O O O O O O O Si O O O Si O Si O O Si Si O O Si O Si O O Si Si O O O Si O Si O O Si O Si Hf Hf Hf Hf Hf O O O O Hf O O Hf O Hf Hf Hf O O O O Hf O Hf O O O O O O O O O O O O O O O Hf Hf O Hf O Hf O O O Hf O Hf O O O O Hf O Hf O Hf Hf Hf O O O O O O O O O Hf O Mg Cs O Cs Mg Cs O O Cs O Cs Cs", "tags": "1110111100111110000111101000101100000110110110000100000100101100011000012121212121222121221112221112222122112112122122121111221111112122122122111111111111111", "positions_angstrom": [[2.85, 8.597, 12.681], [2.345, 7.499, 10.369], [2.181, 4.584, 10.086], [6.349, 4.383, 5.82], [7.062, 8.945, 9.411], [3.097, 7.242, 11.781], [1.866, 4.487, 11.674], [4.7, 7.186, 11.531], [3.03, 7.819, 6.172], [0.044, 4.913, 8.551], [10.354, 0.284, 10.012], [8.024, 3.539, 12.13], [8.582, 9.893, 11.675], [6.083, 5.069, 11.56], [2.404, 10.056, 12.067], [4.617, 9.996, 6.341], [5.6, 1.878, 5.826], [1.66, 4.864, 8.607], [2.139, 3.711, 7.575], [2.409, 5.88, 12.347], [7.374, 7.48, 11.51], [6.522, 3.518, 11.527], [2.455, 8.817, 9.441], [7.954, 4.515, 6.084], [6.099, 6.563, 10.991], [3.749, 8.804, 8.521], [10.024, 2.492, 7.506], [2.183, 3.877, 5.954], [6.503, 2.924, 10.008], [4.959, 3.397, 7.9], [0.81, 10.185, 12.401], [9.506, 3.215, 11.548], [3.728, 3.622, 5.524], [8.817, 10.15, 6.22], [9.662, 0.844, 5.489], [1.021, 2.878, 5.358], [1.15, 9.013, 8.519], [5.386, 2.65, 12.341], [6.254, 6.507, 9.371], [2.187, 6.271, 8.012], [0.263, 4.214, 11.902], [3.91, 2.175, 11.794], [5.723, 0.973, 8.299], [9.504, 8.337, 9.895], [2.598, 10.049, 10.464], [6.803, 7.678, 8.371], [1.872, 5.429, 5.545], [10.202, 9.527, 9.003], [5.679, 7.827, 7.202], [3.392, 0.784, 12.507], [5.149, 3.364, 6.272], [10.038, 2.383, 5.878], [9.385, 9.998, 7.722], [8.171, 4.303, 7.7], [5.798, 0.552, 6.717], [4.077, 2.069, 10.16], [9.48, 3.697, 8.448], [8.848, 3.365, 5.338], [9.839, 1.752, 12.126], [4.233, 8.568, 7.007], [8.102, 8.686, 10.676], [9.3, 3.154, 9.941], [7.244, 10.468, 6.337], [8.555, 5.945, 5.568], [9.135, 7.288, 6.287], [2.769, 3.256, 12.194], [5.293, 2.333, 9.093], [8.223, 7.359, 7.646], [0.26, 7.228, 6.465], [1.817, 6.752, 6.5], [8.934, 8.699, 5.486], [9.996, 0.251, 11.601], [1.825, 1.824, 24.272], [2.988, 5.151, 17.508], [4.419, 3.574, 23.187], [2.856, 8.768, 20.583], [9.668, 7.074, 23.164], [9.591, 5.454, 18.95], [3.303, 5.322, 22.892], [9.192, 7.104, 21.084], [8.548, 5.324, 22.879], [10.013, 5.297, 16.83], [5.79, 3.578, 24.66], [8.232, 10.568, 24.697], [7.084, 1.822, 24.283], [9.21, 10.565, 21.095], [4.42, 7.075, 23.184], [10.466, 3.343, 19.309], [9.666, 10.573, 23.163], [2.976, 3.571, 24.708], [1.744, 4.429, 19.163], [4.099, 3.79, 20.964], [8.393, 8.96, 15.046], [7.085, 5.323, 24.28], [11.034, 3.573, 24.639], [1.829, 5.321, 24.274], [1.414, 5.337, 16.214], [6.713, 10.471, 20.538], [10.058, 3.386, 17.317], [5.829, 1.83, 22.702], [5.83, 8.824, 22.7], [8.233, 7.074, 24.695], [2.975, 7.074, 24.701], [0.966, 1.634, 19.138], [8.549, 8.823, 22.876], [11.077, 1.827, 22.682], [6.932, 3.769, 20.544], [8.795, 1.847, 19.194], [11.077, 8.828, 22.684], [10.114, 7.405, 17.259], [6.707, 8.287, 17.318], [7.086, 8.821, 24.279], [2.803, 5.373, 20.786], [8.233, 3.575, 24.697], [1.828, 8.825, 24.272], [6.356, 5.277, 18.231], [4.418, 10.577, 23.183], [5.789, 10.577, 24.655], [4.091, 3.609, 17.318], [2.974, 10.574, 24.704], [10.303, 7.33, 19.448], [1.584, 6.904, 20.14], [7.554, 1.848, 20.734], [3.786, 10.432, 21.08], [11.036, 7.075, 24.638], [5.789, 7.075, 24.66], [5.826, 1.896, 19.128], [7.69, 8.806, 20.907], [4.134, 8.818, 18.981], [5.504, 7.116, 18.487], [4.131, 6.664, 16.799], [5.345, 3.839, 19.322], [9.666, 3.574, 23.164], [10.132, 10.684, 19.267], [3.301, 1.826, 22.889], [11.077, 5.322, 22.686], [3.851, 7.096, 21.187], [3.304, 8.827, 22.891], [5.827, 5.328, 22.701], [1.069, 9.221, 19.479], [11.033, 10.579, 24.637], [8.548, 1.823, 22.886], [9.493, 3.606, 21.056], [8.646, 8.766, 16.951], [9.72, 10.427, 17.266], [8.239, 5.242, 20.746], [10.035, 7.196, 13.764], [8.839, 8.839, 19.166], [2.169, 8.742, 16.773], [5.013, 10.666, 19.65], [6.093, 5.115, 15.398], [8.872, 5.314, 15.306], [6.599, 7.383, 20.153], [1.65, 1.904, 16.347], [4.031, 5.655, 19.193], [7.667, 2.002, 16.676], [5.608, 8.892, 14.906]]}, "run_times": ["melt and quench of 2 cells with the learned potential PET-MAD, 64 runs (157 atoms): 2,923 to 5,324 s each on 4 vCPUs (AMD EPYC, Intel Xeon).", "r²SCAN relaxation, 126 runs (157 atoms): 111 to 1,093 s each on 16 vCPUs (AMD EPYC, Intel Xeon).", "HSE06 single point, 4 runs (157 atoms): 379 to 848 s each on 16 vCPUs (AMD EPYC, Intel Xeon)."]}